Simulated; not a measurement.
{"formula": "CuCdGaS3", "space_group": "Cm", "property": "surface energy and band edges", "of": {"face": "(0 0 1)", "terminations": ["S, with Cd at 0.44 Å beneath it as cut", "Cu, with S at 0.65 Å beneath it as cut"]}, "method": {"name": "r²SCAN on a slab", "program": "dft"}, "notes": ["The cut breaks 8.1 Cu–S (2.28 Å) and 4.0 Cd–S (2.58 Å) bonds per nm², for the two new faces together.", "The slab's two sides differ, so its energy and stress are their means, and any pair of numbers is in the order of the terminations.", "The slab is bare and stoichiometric. A learned potential (PET-OMat) chose its cut.", "The remaining notes are on the crystal's structure and ground state.", "r²SCAN puts Cu's and Ag's filled d levels too high, so such a compound's gap is typically 0.6 to 1.1 eV too narrow, and can close."], "caution": "Some of these results are doubtful; see the notes after them.", "values": {"mean_surface_energy_J_per_m2": null, "ionisation_energy_eV": null, "electron_affinity_eV": null}, "structure": {"cell": {"a": 12.859, "b": 3.847, "c": 5.548, "beta": 115.39}, "sites": [["Cu", "2a", 0, 0, 0], ["Cd", "2a", 0.3315, 0, 0.3166], ["Ga", "2a", 0.6579, 0, 0.6318], ["S", "2a", 0.1497, 0, 0.87], ["S", "2a", 0.5075, 0, 0.2279], ["S", "2a", 0.8307, 0, 0.6121]], "relaxed_in": "r²SCAN", "starting_structure": "a calculated one, made by putting other elements into a structure from the Materials Project or the Crystallography Open Database and relaxing it with the learned potential PET-OMat", "slab": {"atoms": 24, "thickness_A": 20.0, "surface_cell": {"a": 3.85, "b": 6.71, "gamma": 73.3}}}, "ground_state": {"method": "r²SCAN", "program": "dft", "energy_above_hull_meV_per_atom": 28, "magnetic_order": "none"}, "notes_on_the_results": {"notes": ["As cut, the slab has an electric field inside, from a polar cut or from charge that passes between its sides, and it wasn't relaxed. Another termination of this face needn't have one. Such a field tilts a slab's levels, and makes its energy depend on its thickness. So its figures are unreliable, and none is given as a value."], "on_the_method": {"known_error": "None applies, since it gives no value."}}, "run_times": {"this_property": ["The learned potential PET-OMat, first guess at the structure, which DFT may not use (6 atoms): 14 s on 4 vCPUs (AMD EPYC).", "The learned potential PET-OMat, screening and relaxations of candidate slabs, 5 runs (at most 128 atoms): from 41 s (1 face) to 3.0 min (14 faces) on 16 vCPUs, summing to 6.1 min.", "r²SCAN relaxation in a fixed cell, 2 runs (8 k-points, cell with vacuum, 5 steps): 29 s (36 atoms) and 84 s (54 atoms) on 16 vCPUs (AMD EPYC).", "r²SCAN single point, 19 runs: from 12 s (12 atoms, 140 k-points) to 5.2 min (72 atoms, 54 k-points, cell with vacuum) on 16 vCPUs (AMD EPYC), summing to 25 min.", "r²SCAN single point, 7 runs: from 18 s (6 atoms, 324 k-points) to 46 s (12 atoms, 150 k-points) on 4 vCPUs, summing to 3.4 min.", "r²SCAN single point with band energies (54 atoms, 18 k-points, bands at 22 k-points, cell with vacuum): 2.7 min on 16 vCPUs (AMD EPYC).", "r²SCAN single point with band energies, 2 runs (6 atoms, bands at 1 k-point): 9 s (135 k-points) and 10 s (144 k-points) on 4 vCPUs (AMD EPYC).", "HSE06 single point with band energies (6 atoms, 135 k-points, bands at 1 k-point): 22 s on 16 vCPUs (AMD EPYC).", "HSE06 single point (36 atoms, 6 k-points, cell with vacuum): 13 min on 16 vCPUs (AMD EPYC).", "Together these used 13 vCPU-hours.", "These runs were for 7 cuts of its faces together."]}}